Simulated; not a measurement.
{"formula": "SrTiPt", "space_group": "P4/nmm", "property": "orbital make-up of the electronic states", "method": {"name": "r²SCAN, with Löwdin's projections of the states", "program": "our DFT code", "known_error": "In our tests on 61 crystals, our DFT code and VASP agreed within 0.05 eV on a centre and 1 point on a share nine times in ten, but another choice of orbitals often changes a share by 10 to 60% of itself, and typically moves a centre by 0.1 eV, or by 0.3 for an early metal's d and 0.7 for a metal's p."}, "notes": ["Our DFT code projects the states on free atoms' orbitals, made orthogonal by Löwdin's method, and our own script averages over energy, so counts and shares are approximate.", "A shell's centre is the mean energy of the middle 80% of its filled states, over all its element's atoms, and its marks are the means around their 10% and 90% points. Its count includes its share of the bonds, so a formally empty shell has one too.", "Energies are from the Fermi level, and states are counted down to −12 eV, or −17 for Ti 3d. A shell may have gaps between its marks, so its centre is a mean and needn't be a level. Weight in a distant band can pull a mark far out, and the centre too.", "Densities of states are of both spins, and are converged to about 5%, except beside narrow peaks and in dips. Those at the Fermi level are averaged over about 0.1 eV, so beside a steep edge they take in its tail.", "The rest of the states lies in shells that aren't named, such as most elements' outer s, or in no orbital, as between the atoms. Most metals' empty p shells aren't projected on, so their neighbours' counts and shares take in part of that weight.", "The empty d shell of Sr is projected on for the shares, and not for the counts.", "The d shell of Sr is wide enough to take in part of the neighbours' states, so its weight at the Fermi level can be too high.", "These states are calculated without spin–orbit coupling, which would split Pt 5d."], "values": {"filled_shells": {"Ti 3d": {"electrons_per_atom": 3.0, "centre_eV": -1.99, "lower_mark_eV": -4.4, "upper_mark_eV": -0.2}, "Pt 5d": {"electrons_per_atom": 9.0, "centre_eV": -3.96, "lower_mark_eV": -4.5, "upper_mark_eV": -3.3}}, "states_at_the_fermi_level_per_eV_per_atom": 0.85, "mean_states_per_eV_per_atom_in_ranges_from_the_fermi_level": {"−1.5 to 0 eV": 0.71, "−0.3 to 0 eV": 1.19, "0 to 0.3 eV": 0.85, "0 to 1.5 eV": 1.15}, "shares_at_the_fermi_level_percent": {"Ti 3d": 50, "Sr 4d": 25, "Pt 5d": 5, "the rest": 20}, "states_at_the_fermi_level_per_eV_per_atom_of_its_element": {"Sr 4d": 0.63, "Ti 3d": 1.27, "Pt 5d": 0.13}}, "structure": {"origin_choice": 2, "cell": {"a": 4.494, "c": 7.407}, "sites": [["Sr", "2c", 0.25, 0.25, 0.3505], ["Ti", "2a", 0.75, 0.25, 0], ["Pt", "2c", 0.25, 0.25, 0.833]], "relaxed_in": "r²SCAN", "starting_structure": "a calculated one from the Alexandria database"}, "ground_state": {"method": "r²SCAN", "program": "our DFT code", "energy_above_hull_meV_per_atom": 41, "magnetic_order": "none"}, "notes_on_the_results": {"notes": ["Within 1.5 eV of the Fermi level the density of states, per eV and atom and averaged over about 0.1 eV, is highest (2.77) at +1.15 eV. Within 1.5 eV of the Fermi level it is lowest (0.24) at +0.85 eV."]}, "run_times": {"this_property": ["Our DFT code, r²SCAN single point with density of states, 2 runs (6 atoms, 320 k-points, 2,025-point k-mesh for the density of states): 29 to 33 s each on 4 vCPUs (AMD EPYC).", "Of these, the runs added for the analysis of the shells (methods run: r²SCAN) used 1.9 vCPU-minutes.", "Of these, the runs added for the analysis of the Fermi level (methods run: r²SCAN) used 2.2 vCPU-minutes.", "A calculation may also rest on runs that weren't added for it."]}}